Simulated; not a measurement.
{"formula": "Er5Bi3", "space_group": "Pnma", "property": "electric field gradients and quadrupole couplings", "method": {"name": "r²SCAN+rVV10", "program": "our DFT code", "known_error": "In our tests on 74 crystals, 83 quadrupole couplings of various elements lay typically 10% from the measured ones, and within 25% four times in five, though small ones can be far off."}, "notes": ["The gradients are for atoms at rest. Vzz is the tensor's principal value of largest size. A coupling is the size of eQVzz/h, for the isotope's tabulated quadrupole moment Q (Stone, IAEA, INDC(NDS)-0833, 2021, and for Bi arXiv:2503.19488). A site's number counts its element's sites in the structure's order. The gradients are calculated with harder PAW data than usual, which can change the gradients at elements other than Bi by about a tenth.", "Spin–orbit coupling is left out, which can move the gradients at and beside Bi. In our tests it moved some heavy elements' by next to nothing, and Bi's in Bi₂Se₃ by over half.", "In our tests on five metals of lanthanides with 4f in the core, each relaxed in both codes, our DFT code's and VASP's gradients at atoms other than the lanthanide and Pt differed by up to a quarter, and small ones and their asymmetries by more.", "Any hyperfine field from the 4f moments of Er is left out.", "The remaining notes are on the crystal's structure and ground state.", "Er is calculated as trivalent, with its 4f electrons held in the core, so their moment and levels are left out. Its PAW file is pslibrary's, regenerated with an added f projector that was set by agreement with VASP.", "The ground state's values with spin–orbit coupling are our DFT code's without it, plus the changes that VASP finds in r²SCAN, since our DFT code can't add it with our PAW files that hold 4f electrons in the core."], "caution": "Some of these results are doubtful; see the notes after them.", "values": {"sites": {"Er1": {"Vzz_1e21_V_per_m2": null}, "Er2": {"Vzz_1e21_V_per_m2": null}, "Er3": {"Vzz_1e21_V_per_m2": null}, "Er4": {"Vzz_1e21_V_per_m2": null}, "Bi1": {"Vzz_1e21_V_per_m2": 12.0, "asymmetry": 0.08, "Vzz_axis": "towards a neighbouring Er", "isotope": "209Bi", "quadrupole_coupling_size_MHz": 122, "highest_NQR_line_MHz": 20.3}, "Bi2": {"Vzz_1e21_V_per_m2": -13.0, "asymmetry": 0.77, "Vzz_axis": "at 57° to its shortest bond (to Er)", "isotope": "209Bi", "quadrupole_coupling_size_MHz": 133, "highest_NQR_line_MHz": 21.0}}}, "structure": {"cell": {"a": 8.098, "b": 9.327, "c": 11.819}, "sites": [["Er", "4c", 0.024, 0.25, 0.0114], ["Er", "4c", 0.1857, 0.25, 0.282], ["Er", "4c", 0.3542, 0.25, 0.7847], ["Er", "8d", 0.1935, 0.0644, 0.5594], ["Bi", "4c", 0.4067, 0.25, 0.0423], ["Bi", "8d", 0.0657, 0.0042, 0.8258]], "relaxed_in": "r²SCAN+rVV10", "starting_structure": "a calculated one from the Materials Project"}, "ground_state": {"method": "r²SCAN+rVV10", "program": "our DFT code", "energy_above_hull_meV_per_atom": 0, "magnetic_order_without_4f_moments": "none"}, "notes_on_the_results": {"notes": ["In 10²¹ V/m², Vzz comes out as −9.48 (asymmetry 0.69) at Er1, −6.93 (asymmetry 0.96) at Er2, −13.8 (asymmetry 0.67) at Er3 and −14.5 (asymmetry 0.40) at Er4. That isn't given as a value, since the 4f electrons are frozen as a round shell, which leaves out their own gradient.", "By Löwdin's projections, Bi1's p orbital along the axis of Vzz holds 1.25 electrons, and the two across it 1.28 each on average; Bi2's p orbital along the axis of Vzz holds 1.27 electrons, and the two across it 1.26 each on average. These counts move charge from anions to cations, so they compare only between sites with like neighbours, and to about 0.03 electron. In our tests an imbalance of under 0.2 electron followed the gradient poorly.", "Where the asymmetry is near 1, Vzz's sign and axis say little."]}, "run_times": {"this_property": ["Our DFT code, r²SCAN+rVV10 single point with electric field gradients, 2 runs (32 atoms, 800 eV cutoff): 68 s (72 k-points) and 2.0 min (120 k-points) on 16 vCPUs.", "Our DFT code, r²SCAN+rVV10 single point (32 atoms, 96 k-points): 61 s on 16 vCPUs (Intel Xeon).", "Together these used 66 vCPU-minutes."]}}